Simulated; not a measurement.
{"fragment": "MoF4", "formula": "MoF4", "face": "Mo₅Si₃(110)", "about": "Part of a network of reactions for the thermal atomic layer deposition of Mo5Si3 on itself. The slab was cut from the crystal at rev-vdW-DF2's lattice (a = 9.661, c = 4.905 Å), and is 6.8 Å thick, with its lowest 39% of atoms held and Si outermost. In rev-vdW-DF2 it had the lowest surface energy of 18 endings of 3 low-index faces that aren't polar, each in its smallest cell, at chemical potentials midway between those of the film's equilibria with its two neighbouring solids. In rev-vdW-DF2's tests of this slab with Cl, CO and an adatom, a finer k-mesh than the energies' moved an energy of adsorption by up to 0.01 eV (0.7%), a wider cell (where the site was the same) by 0.010 eV (0.5%), and more held layers by 0.11 eV (5.8%), where the percentages are of those energies' mean size.", "method": "Plane-wave PAW DFT. rev-vdW-DF2 made the structures and vibrations, from starts that learned potentials proposed, and r²SCAN+rVV10, optB88-vdW and RPBE are single points on those structures. optB88-vdW is close kin to rev-vdW-DF2, so their agreement shows little, and RPBE has no dispersion, so it binds large fragments too weakly. A star marks what is adsorbed. Each fragment is alone in its cell on a clean face, where a film that grows is crowded and rough. Energies are electronic, with no zero-point energy unless they say so. The slab is Mo30Si24, with its lowest 21 atoms held, in a cell of 1.01 nm² by 22.5 Å, with a dipole correction. Its k-mesh is 2×2 shifted for structures and 3×3 for energies, which are extrapolated from a Gaussian smearing of 0.2 eV. Each energy had a search for lower electronic states. rev-vdW-DF2's also tested for a magnet, and the other methods have spin only where it found one. Free molecules and solids were relaxed in rev-vdW-DF2 too, in cells and meshes of their own, and each method has one cutoff for them and the slab. Atoms count as bonded within 1.22 times the sum of their covalent radii plus 0.1 Å, and hollows of different stacking aren't told apart. Wavenumbers are with the slab held still, so by the reduced mass the stretch of a bond to one of its atoms is too low, by up to about half where that atom is much the lighter.", "search": "The learned potential PET-MAD relaxed 112 starts, which were made by docking it at random sites. It then tried 96 changes to the lowest. Another learned potential relaxed 144 more starts. DFT relaxed 5 of the proposed structures.", "known_errors": ["Against 9 binding energies of H, O and small molecules on Ru, Rh and Ir, derived from measurements, the mean absolute error was 0.33 eV (29% of the mean size) in rev-vdW-DF2, 0.49 (43%) in r²SCAN+rVV10, 0.33 (29%) in optB88-vdW and 0.29 (25%) in RPBE. In rev-vdW-DF2, all of them were too strong. RPBE's error is mostly that of NH₃ and two alkanes, which it binds too weakly or not at all. In rev-vdW-DF2, 7 differences between them of over 0.2 eV (0.61 on average) were 25% off, and 100% had the right sign. So rev-vdW-DF2 missed our pass mark (0.2 eV and 25%, with differences under 50% off and 85% right in sign). Trends between faces are barely tested. No measured case had a halogen, a precursor or a large ligand, or was on Mo or a compound.", "In all 26 whole reactions that were checked against tabulated enthalpies (of metal halides, carbonyls and RuO₄), all four methods put the way from the gaseous precursor to the film too far uphill, by a mean 1.6 to 1.9 eV a molecule (47% to 57% of the mean size). Their spread doesn't show this error, and how it's shared among the steps is unknown.", "A random 75 early fragments were searched again, about three times as hard and from another seed. In rev-vdW-DF2 that found a state over 0.1 eV lower (3% of a mean formation energy) in 6 of them, by at most 0.8 eV. The larger ones among them had had about 50 to 65 starts on PET-MAD, where later ones have 112."], "first_starts_that_became_something_else_on_PET-MAD": {"MoF3* + F*": 17, "MoF2* + 2 F*": 4, "MoF* + 3 F*": 3}, "adsorption_energy_eV": {"reaction": "MoF4(g) → MoF4*", "unpaired_electrons_in_the_gas": 2, "rev-vdW-DF2": -2.6, "r²SCAN+rVV10": -2.52, "optB88-vdW": -2.64, "RPBE": -1.23, "range": "1.41 eV, 63% of their mean size (0.12 eV without RPBE)", "signs": "agree"}, "formation_energy_eV": {"reaction": "Mo(solid) + 4 HF(g) → MoF4* + 2 H2(g)", "rev-vdW-DF2": -2.23, "r²SCAN+rVV10": -2.53, "optB88-vdW": -2.66, "RPBE": -1.26, "range": "1.40 eV, 65% of their mean size (0.43 eV without RPBE)", "signs": "agree"}, "desorption": {"about": "Whole, by detailed balance with an ideal gas, assuming that every collision sticks with no barrier, on 15 sites a nm². It may react sooner. The adsorbate's atoms vibrate harmonically on a rigid slab, with imaginary modes and those under 50 cm⁻¹ raised to that, which understates the entropy of what is loosely bound.", "°C": [200, 300, 400], "rev-vdW-DF2_zero_point_change_on_adsorbing_eV": 0.06, "free_energy_of_adsorption_at_10_Pa_eV": {"rev-vdW-DF2": [-1.08, -0.77, -0.47], "r²SCAN+rVV10": [-1.0, -0.7, -0.4], "optB88-vdW": [-1.12, -0.81, -0.51], "RPBE": [0.29, 0.6, 0.9]}, "log10_rate_constant_per_s": {"rev-vdW-DF2": [-7.7, -3.0, 0.2], "r²SCAN+rVV10": [-6.9, -2.4, 0.8], "optB88-vdW": [-8.1, -3.4, -0.1], "RPBE": [6.9, 9.0, 10.4], "range": [15.0, 12.4, 10.5], "range_without_RPBE": [1.2, 1.0, 0.9]}}, "in_rev-vdW-DF2": {"bonded": "Mo to 1 Mo and 2 Si; F to 1 Si; F to 1 Mo", "bonds_to_the_slab_Å": {"Mo1–Mo(s)": [2.39], "Mo1–Si(s)": [2.7, 2.89], "F2–Si(s)": [1.73], "F5–Mo(s)": [2.16]}, "own_bonds_Å": {"Mo1–F2": 2.26, "Mo1–F3": 1.88, "Mo1–F4": 1.9, "Mo1–F5": 2.1}, "bader_charge_e": -1.15, "bader_charges_e": {"Mo1": 1.61, "F2": -0.84, "F3": -0.61, "F4": -0.62, "F5": -0.69}, "work_function_eV": {"clean": 4.92, "with_it": 5.37}, "d_band_centre_of_the_bonded_atoms_when_clean_eV": -0.32, "largest_move_of_a_slab_atom_Å": 0.17, "wavenumbers_cm-1": "53 82 100 125 145 172 228 238 248 289 334 347 467 573 629", "poses_and_their_eV_above_it_on_the_structures_mesh": [["Mo to 1 Mo and 2 Si; F to 1 Si (×2)", 0.0], ["Mo to 1 Mo and 2 Si; F to 1 Si; F to 1 Mo", 0.0], ["Mo to 1 Mo and 2 Si; F to 1 Mo", 0.04], ["Mo to 2 Mo and 2 Si; F to 1 Si (×2); F to 1 Mo", 0.15], ["Mo to 2 Mo and 3 Si; F to 1 Si; F to 2 Mo", 0.18]], "structure_Å": "Mo1 0.00 0.00 1.42; F2 2.14 0.66 1.71; F3 0.94 -1.48 2.12; F4 -1.50 0.97 2.05; F5 -1.54 -1.42 1.20; Mo(s) 0.05 -0.06 -0.96; Si(s) 0.45 2.31 0.10; Si(s) 2.44 0.62 0.01; Mo(s) -1.83 -2.03 -0.84"}, "run_times": ["a search for a fragment's poses with the learned potential PET-MAD (59 atoms): 659 s on 16 vCPUs (Intel Xeon).", "relaxations with a learned potential, and not DFT (59 atoms): 31 s on one shared H100.", "rev-vdW-DF2 relaxation of a slab, 6 runs (54 to 59 atoms): 20 to 373 s each on 16 vCPUs (AMD EPYC, Intel Xeon).", "rev-vdW-DF2 single point on a slab, with a search for lower electronic states, 4 runs (54 to 59 atoms): 14 to 187 s each on 16 vCPUs (AMD EPYC, Intel Xeon).", "r²SCAN+rVV10 single point on a slab, with a search for lower electronic states, 2 runs (54 to 59 atoms): 70 to 105 s each on 16 vCPUs (AMD EPYC, Intel Xeon).", "optB88-vdW single point on a slab, with a search for lower electronic states, 2 runs (54 to 59 atoms): 19 to 47 s each on 16 vCPUs (AMD EPYC, Intel Xeon).", "RPBE single point on a slab, with a search for lower electronic states, 2 runs (54 to 59 atoms): 16 to 25 s each on 16 vCPUs (AMD EPYC, Intel Xeon).", "rev-vdW-DF2 force constants of an adsorbate by finite differences in the DFT code (59 atoms): 265 s on 16 vCPUs (AMD EPYC)."]}